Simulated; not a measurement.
{"formula": "Na4MnCr3Se8", "space_group": "R-3m", "property": "band gap", "method": {"name": "HSE06, without phonons or spin–orbit coupling", "program": "dft", "known_error": "In our tests HSE06 and r²SCAN disagreed on which magnets are half-metals, as on Co₂MnSi and Co₂FeSi, and we have no test of one spin's gap against measurement."}, "notes": ["HSE06 exaggerates a metal's splitting of the spins, and can make a half-metal of one that really has no such gap, or no moments.", "The calculation keeps the crystal's symmetry, so it could miss a gap that needs orbitals or charges to order, or atoms to pair.", "The remaining notes are on the crystal's structure and ground state.", "Without a U, r²SCAN can turn an insulating sulfide or selenide with moments into a metal, as r²SCAN did GaV₄S₈ in our tests, though most such metals had no gap in HSE06 either.", "r²SCAN can give a metal moments that are too large, or that the real one lacks, and can choose the wrong order."], "caution": "The crystal's structure or ground state is in some doubt; see the notes after the results.", "values": {"band_gap_eV": 0.0, "gap_of_one_spin_eV": 2.69}, "structure": {"cell": {"a": 7.538, "c": 20.379}, "sites": [["Na", "3a", 0, 0, 0], ["Na", "9e", 0.5, 0, 0], ["Mn", "3b", 0, 0, 0.5], ["Cr", "9d", 0.5, 0, 0.5], ["Se", "6c", 0, 0, 0.2341], ["Se", "18h", 0.164, 0.836, 0.0987]], "relaxed_in": "r²SCAN", "starting_structure": "a calculated one from the Alexandria database"}, "ground_state": {"method": "r²SCAN", "program": "dft", "energy_above_hull_meV_per_atom": 1, "band_gap_eV": 0.0, "magnetic_order": "ferromagnetic", "kind_of_order_is_decided_in_this_method": false}, "notes_on_the_results": {"notes": ["It is a half-metal in HSE06: the minority spin has a gap of 2.69 eV, with the Fermi level about 0.6 eV above the gap's lower edge.", "In r²SCAN it is a half-metal too.", "The remaining notes are on the crystal's structure and ground state.", "The magnetic order is undecided, since the lowest states are too close to rank with confidence.", "The Mn ions lie on a symmetry axis and, by a rough count from the net moment, may have their d level partly filled, and no run started from a Jahn–Teller distortion that alternates from ion to ion. So r²SCAN could have missed a gap that needs such a distortion, or an order of the orbitals or charges."]}, "run_times": {"this_property": ["HSE06 single point with band energies (16 atoms, 4×4×4 k-mesh, bands at 2 k-points, spin-polarised): 2.4 min on 16 vCPUs (Intel Xeon).", "HSE06 single point with band energies (16 atoms, 4×4×4 k-mesh, bands at 2 k-points, spin-polarised): 2.5 min on 32 vCPUs (Intel Xeon).", "PBEsol+U single point, 6 runs (16 atoms, 2×2×2 k-mesh, spin-polarised): 9 to 19 s each on 4 vCPUs (Intel Xeon), summing to 83 s.", "PBEsol+U search for the lowest filling of the orbitals (16 atoms, 2×2×2 k-mesh, spin-polarised, light settings): 21 s on 4 vCPUs (Intel Xeon).", "Together these used 2.1 vCPU-hours."]}}